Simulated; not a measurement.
{"series": "Responses to fields and strains: AlN with 4 X on cation sites and 4 Sn on cation sites, in a cell of 48 formula units, stress-free", "what_changes": "the element X", "about": "These values are gathered from the members' own records, and the series may have further members that aren't given here. A pair of members is compared in the methods that have both. The methods disagree on it if two put it in opposite orders, each by more than any stated margin, and it's otherwise too close to tell if one is within that margin. Signs are counted likewise. A percentage is null where the mean size is within the margin. Agreement between methods doesn't show that they're right.", "quantities": [{"quantity": "the wurtzite phase's static permittivity along c", "methods_and_checks": ["DFT, for one domain at 0 K, from structures that the learned potential PET-MAD proposed. Each functional has its own relaxations. Against measurements, the static permittivity of stress-free cells in r²SCAN+rVV10 had errors of −35 to +15% (9 values) in AlN and its alloys."], "members": [{"member": "Be", "r²SCAN+rVV10": 10.32, "r²SCAN": 10.36, "PBEsol": 11.02, "LDA": 10.7, "HSE06": 10.23}, {"member": "Mg", "r²SCAN+rVV10": 9.93, "r²SCAN": 9.95, "PBEsol": 10.67, "LDA": 10.36, "HSE06": 9.84}, {"member": "Ca", "r²SCAN+rVV10": 10.32, "r²SCAN": 10.37, "PBEsol": 11.09, "LDA": 10.79, "HSE06": 10.24}, {"member": "Sr", "r²SCAN+rVV10": 11.02, "r²SCAN": 11.1, "PBEsol": 11.73, "LDA": 11.42, "HSE06": 10.94}, {"member": "Zn", "r²SCAN+rVV10": 10.26, "r²SCAN": 10.3, "PBEsol": 11.01, "LDA": 10.67, "HSE06": 10.14}], "agreement": {"margin": 0.05, "all methods": {"on_each_member's_sign": {"agree": 5, "disagree": 0}, "on_each_pair's_order": {"agree": 8, "disagree": 0, "too_close_to_tell": 2}}, "r²SCAN against r²SCAN+rVV10": {"on_each_member's_sign": {"agree": 5, "disagree": 0}, "on_each_pair's_order": {"agree": 9, "disagree": 0, "too_close_to_tell": 1}, "mean_difference": 0.046, "mean_absolute_difference_as_percent_of_the_mean_size": 0.4, "mean_absolute_difference_in_changes_between_members_as_percent_of_their_mean_size": 5.8}, "PBEsol against r²SCAN+rVV10": {"on_each_member's_sign": {"agree": 5, "disagree": 0}, "on_each_pair's_order": {"agree": 8, "disagree": 0, "too_close_to_tell": 2}, "mean_difference": 0.734, "mean_absolute_difference_as_percent_of_the_mean_size": 7.1, "mean_absolute_difference_in_changes_between_members_as_percent_of_their_mean_size": 8.0}, "LDA against r²SCAN+rVV10": {"on_each_member's_sign": {"agree": 5, "disagree": 0}, "on_each_pair's_order": {"agree": 8, "disagree": 0, "too_close_to_tell": 2}, "mean_difference": 0.418, "mean_absolute_difference_as_percent_of_the_mean_size": 4.0, "mean_absolute_difference_in_changes_between_members_as_percent_of_their_mean_size": 9.4}, "HSE06 against r²SCAN+rVV10": {"on_each_member's_sign": {"agree": 5, "disagree": 0}, "on_each_pair's_order": {"agree": 9, "disagree": 0, "too_close_to_tell": 1}, "mean_difference": -0.092, "mean_absolute_difference_as_percent_of_the_mean_size": 0.9, "mean_absolute_difference_in_changes_between_members_as_percent_of_their_mean_size": 4.0}}}, {"quantity": "the wurtzite phase's e33, in C/m²", "methods_and_checks": ["DFT, for one domain at 0 K, from structures that the learned potential PET-MAD proposed. Each functional has its own relaxations. Against measurements, the constants e of stress-free cells in r²SCAN+rVV10 had errors of −13 to +24% (14 values) in AlN and its alloys."], "members": [{"member": "Be", "r²SCAN+rVV10": 1.6, "r²SCAN": 1.54, "PBEsol": 1.67, "LDA": 1.74, "HSE06": 1.61}, {"member": "Mg", "r²SCAN+rVV10": 1.64, "r²SCAN": 1.59, "PBEsol": 1.69, "LDA": 1.76, "HSE06": 1.64}, {"member": "Ca", "r²SCAN+rVV10": 1.51, "r²SCAN": 1.46, "PBEsol": 1.57, "LDA": 1.64, "HSE06": 1.51}, {"member": "Sr", "r²SCAN+rVV10": 1.32, "r²SCAN": 1.26, "PBEsol": 1.39, "LDA": 1.46, "HSE06": 1.31}, {"member": "Zn", "r²SCAN+rVV10": 1.57, "r²SCAN": 1.51, "PBEsol": 1.62, "LDA": 1.68, "HSE06": 1.56}], "agreement": {"margin": 0.015, "all methods": {"on_each_member's_sign": {"agree": 5, "disagree": 0}, "on_each_pair's_order": {"agree": 10, "disagree": 0}}, "r²SCAN against r²SCAN+rVV10": {"on_each_member's_sign": {"agree": 5, "disagree": 0}, "on_each_pair's_order": {"agree": 10, "disagree": 0}, "mean_difference": -0.056, "mean_absolute_difference_as_percent_of_the_mean_size": 3.7, "mean_absolute_difference_in_changes_between_members_as_percent_of_their_mean_size": 4.1}, "PBEsol against r²SCAN+rVV10": {"on_each_member's_sign": {"agree": 5, "disagree": 0}, "on_each_pair's_order": {"agree": 10, "disagree": 0}, "mean_difference": 0.06, "mean_absolute_difference_as_percent_of_the_mean_size": 3.9, "mean_absolute_difference_in_changes_between_members_as_percent_of_their_mean_size": 8.2}, "LDA against r²SCAN+rVV10": {"on_each_member's_sign": {"agree": 5, "disagree": 0}, "on_each_pair's_order": {"agree": 10, "disagree": 0}, "mean_difference": 0.128, "mean_absolute_difference_as_percent_of_the_mean_size": 8.4, "mean_absolute_difference_in_changes_between_members_as_percent_of_their_mean_size": 11.0}, "HSE06 against r²SCAN+rVV10": {"on_each_member's_sign": {"agree": 5, "disagree": 0}, "on_each_pair's_order": {"agree": 10, "disagree": 0}, "mean_difference": -0.002, "mean_absolute_difference_as_percent_of_the_mean_size": 0.4, "mean_absolute_difference_in_changes_between_members_as_percent_of_their_mean_size": 6.8}}}, {"quantity": "the wurtzite phase's d33 with its plane clamped, in pm/V", "methods_and_checks": ["DFT, for one domain at 0 K, from structures that the learned potential PET-MAD proposed. Each functional has its own relaxations. Against measurements, the constants d of stress-free cells in r²SCAN+rVV10 had errors of −22 to +28% (9 values) in AlN and its alloys."], "members": [{"member": "Be", "r²SCAN+rVV10": 4.52, "r²SCAN": 4.37, "PBEsol": 5.08, "LDA": 5.07, "HSE06": 4.56}, {"member": "Mg", "r²SCAN+rVV10": 4.87, "r²SCAN": 4.72, "PBEsol": 5.43, "LDA": 5.4, "HSE06": 4.89}, {"member": "Ca", "r²SCAN+rVV10": 4.78, "r²SCAN": 4.63, "PBEsol": 5.39, "LDA": 5.37, "HSE06": 4.81}, {"member": "Sr", "r²SCAN+rVV10": 4.2, "r²SCAN": 4.03, "PBEsol": 4.75, "LDA": 4.76, "HSE06": 4.19}, {"member": "Zn", "r²SCAN+rVV10": 4.42, "r²SCAN": 4.28, "PBEsol": 4.92, "LDA": 4.87, "HSE06": 4.46}], "agreement": {"margin": 0.05, "all methods": {"on_each_member's_sign": {"agree": 5, "disagree": 0}, "on_each_pair's_order": {"agree": 9, "disagree": 0, "too_close_to_tell": 1}}, "r²SCAN against r²SCAN+rVV10": {"on_each_member's_sign": {"agree": 5, "disagree": 0}, "on_each_pair's_order": {"agree": 10, "disagree": 0}, "mean_difference": -0.152, "mean_absolute_difference_as_percent_of_the_mean_size": 3.3, "mean_absolute_difference_in_changes_between_members_as_percent_of_their_mean_size": 3.5}, "PBEsol against r²SCAN+rVV10": {"on_each_member's_sign": {"agree": 5, "disagree": 0}, "on_each_pair's_order": {"agree": 9, "disagree": 0, "too_close_to_tell": 1}, "mean_difference": 0.556, "mean_absolute_difference_as_percent_of_the_mean_size": 12.2, "mean_absolute_difference_in_changes_between_members_as_percent_of_their_mean_size": 13.5}, "LDA against r²SCAN+rVV10": {"on_each_member's_sign": {"agree": 5, "disagree": 0}, "on_each_pair's_order": {"agree": 9, "disagree": 0, "too_close_to_tell": 1}, "mean_difference": 0.536, "mean_absolute_difference_as_percent_of_the_mean_size": 11.8, "mean_absolute_difference_in_changes_between_members_as_percent_of_their_mean_size": 18.2}, "HSE06 against r²SCAN+rVV10": {"on_each_member's_sign": {"agree": 5, "disagree": 0}, "on_each_pair's_order": {"agree": 10, "disagree": 0}, "mean_difference": 0.024, "mean_absolute_difference_as_percent_of_the_mean_size": 0.6, "mean_absolute_difference_in_changes_between_members_as_percent_of_their_mean_size": 7.1}}}, {"quantity": "the wurtzite phase's thickness coupling kt², in %", "methods_and_checks": ["DFT, for one domain at 0 K, from structures that the learned potential PET-MAD proposed. Each functional has its own relaxations. Against measurements, the coupling of stress-free cells in r²SCAN+rVV10 had errors of −4 to +94% (7 values) in AlN and its alloys."], "members": [{"member": "Be", "r²SCAN+rVV10": 7.3, "r²SCAN": 6.8, "PBEsol": 8.0, "LDA": 8.5, "HSE06": 7.5}, {"member": "Mg", "r²SCAN+rVV10": 8.3, "r²SCAN": 7.8, "PBEsol": 8.9, "LDA": 9.4, "HSE06": 8.4}, {"member": "Ca", "r²SCAN+rVV10": 7.3, "r²SCAN": 6.9, "PBEsol": 8.0, "LDA": 8.4, "HSE06": 7.4}, {"member": "Sr", "r²SCAN+rVV10": 5.4, "r²SCAN": 4.9, "PBEsol": 6.0, "LDA": 6.4, "HSE06": 5.4}, {"member": "Zn", "r²SCAN+rVV10": 7.1, "r²SCAN": 6.6, "PBEsol": 7.6, "LDA": 8.0, "HSE06": 7.2}], "agreement": {"margin": 0.15, "all methods": {"on_each_member's_sign": {"agree": 5, "disagree": 0}, "on_each_pair's_order": {"agree": 9, "disagree": 0, "too_close_to_tell": 1}}, "r²SCAN against r²SCAN+rVV10": {"on_each_member's_sign": {"agree": 5, "disagree": 0}, "on_each_pair's_order": {"agree": 9, "disagree": 0, "too_close_to_tell": 1}, "mean_difference": -0.48, "mean_absolute_difference_as_percent_of_the_mean_size": 6.8, "mean_absolute_difference_in_changes_between_members_as_percent_of_their_mean_size": 3.3}, "PBEsol against r²SCAN+rVV10": {"on_each_member's_sign": {"agree": 5, "disagree": 0}, "on_each_pair's_order": {"agree": 9, "disagree": 0, "too_close_to_tell": 1}, "mean_difference": 0.62, "mean_absolute_difference_as_percent_of_the_mean_size": 8.8, "mean_absolute_difference_in_changes_between_members_as_percent_of_their_mean_size": 8.3}, "LDA against r²SCAN+rVV10": {"on_each_member's_sign": {"agree": 5, "disagree": 0}, "on_each_pair's_order": {"agree": 9, "disagree": 0, "too_close_to_tell": 1}, "mean_difference": 1.06, "mean_absolute_difference_as_percent_of_the_mean_size": 15.0, "mean_absolute_difference_in_changes_between_members_as_percent_of_their_mean_size": 11.7}, "HSE06 against r²SCAN+rVV10": {"on_each_member's_sign": {"agree": 5, "disagree": 0}, "on_each_pair's_order": {"agree": 9, "disagree": 0, "too_close_to_tell": 1}, "mean_difference": 0.1, "mean_absolute_difference_as_percent_of_the_mean_size": 1.4, "mean_absolute_difference_in_changes_between_members_as_percent_of_their_mean_size": 6.7}}}, {"quantity": "the wurtzite phase's C33, in GPa", "methods_and_checks": ["DFT, for one domain at 0 K, from structures that the learned potential PET-MAD proposed. Each functional has its own relaxations. Against measurements, the stiffness of stress-free cells in r²SCAN+rVV10 had errors of −16 to +14% (19 values) in AlN and its alloys."], "members": [{"member": "Be", "r²SCAN+rVV10": 354.0, "r²SCAN": 353.0, "PBEsol": 328.0, "LDA": 344.0, "HSE06": 352.0}, {"member": "Mg", "r²SCAN+rVV10": 337.0, "r²SCAN": 337.0, "PBEsol": 312.0, "LDA": 327.0, "HSE06": 336.0}, {"member": "Ca", "r²SCAN+rVV10": 316.0, "r²SCAN": 315.0, "PBEsol": 292.0, "LDA": 306.0, "HSE06": 314.0}, {"member": "Sr", "r²SCAN+rVV10": 315.0, "r²SCAN": 314.0, "PBEsol": 292.0, "LDA": 307.0, "HSE06": 314.0}, {"member": "Zn", "r²SCAN+rVV10": 354.0, "r²SCAN": 353.0, "PBEsol": 329.0, "LDA": 346.0, "HSE06": 351.0}], "agreement": {"margin": 1.5, "all methods": {"on_each_member's_sign": {"agree": 5, "disagree": 0}, "on_each_pair's_order": {"agree": 8, "disagree": 0, "too_close_to_tell": 2}}, "r²SCAN against r²SCAN+rVV10": {"on_each_member's_sign": {"agree": 5, "disagree": 0}, "on_each_pair's_order": {"agree": 8, "disagree": 0, "too_close_to_tell": 2}, "mean_difference": -0.8, "mean_absolute_difference_as_percent_of_the_mean_size": 0.2, "mean_absolute_difference_in_changes_between_members_as_percent_of_their_mean_size": 1.7}, "PBEsol against r²SCAN+rVV10": {"on_each_member's_sign": {"agree": 5, "disagree": 0}, "on_each_pair's_order": {"agree": 8, "disagree": 0, "too_close_to_tell": 2}, "mean_difference": -24.6, "mean_absolute_difference_as_percent_of_the_mean_size": 7.3, "mean_absolute_difference_in_changes_between_members_as_percent_of_their_mean_size": 6.0}, "LDA against r²SCAN+rVV10": {"on_each_member's_sign": {"agree": 5, "disagree": 0}, "on_each_pair's_order": {"agree": 8, "disagree": 0, "too_close_to_tell": 2}, "mean_difference": -9.2, "mean_absolute_difference_as_percent_of_the_mean_size": 2.7, "mean_absolute_difference_in_changes_between_members_as_percent_of_their_mean_size": 5.2}, "HSE06 against r²SCAN+rVV10": {"on_each_member's_sign": {"agree": 5, "disagree": 0}, "on_each_pair's_order": {"agree": 8, "disagree": 0, "too_close_to_tell": 2}, "mean_difference": -1.8, "mean_absolute_difference_as_percent_of_the_mean_size": 0.5, "mean_absolute_difference_in_changes_between_members_as_percent_of_their_mean_size": 4.3}}}]}